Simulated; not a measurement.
{"property": "binding of a point defect to a dislocation", "host": "Si", "host_structure": "diamond-cubic", "dislocation": "30° Shockley partial", "burgers_vector": "1/6⟨112⟩, 2.22 Å long", "line": "⟨110⟩", "glide_plane": "{111}", "form": "glide set, with its core atoms paired along the line", "defect": "Be in place of Si", "series": ["Substitutes for Si, and its vacancy, at the 30° Shockley partial in Si, by defect", "Be in place of Si at the dislocations of Si, by dislocation", "Substitutional Be at the 30° Shockley partial in diamond-cubic elements, by host"], "definition": "The defect's energy in the perfect crystal less that at its best place found at the core, each over the same cell without it, so that a positive value means attraction. The defect is defined by the atoms added and removed, and may take any shape. The main value has the Fermi level at the middle of each method's own gap, and on each side the charge that HSE06 makes stable there, among those found. The cores' own bands keep their filling.", "cell": "A periodic cell of 576 atoms, 15.4 Å long along the line, has two straight dislocations of opposite sign, joined by a ribbon of intrinsic stacking fault. Each lies 18 Å from the nearest other, and the cell was strained to cancel its mean stress, except along the line. One dislocation takes the defect.", "method": "Plane-wave PAW DFT in our DFT code, at 0 K, with no vibrations or spin–orbit coupling. Every run has a cutoff of 330 eV (the middle of its fade, and below the program's default for many elements) and Gaussian smearing of 0.01 eV. r²SCAN relaxed the structures, at its own lattice. The values in HSE06 and a dielectric-dependent r²SCAN hybrid (8.5% exact exchange, which is 1/ε∞ in r²SCAN) are single points on those. Each supercell's energy follows our DFT code's search for lower electronic states, magnetic ones included. The reference is a perfect supercell of 576 atoms with the same length along the line. Forces are under 0.02 eV/Å, at the k-point (¼, ¼, ¼). Charged cells have Kumagai and Oba's correction, with r²SCAN's static permittivity (a mean of 11.7), and the two cells are aligned by the potential at the atoms farthest from the cores. A charge counts only where our own test finds its carriers bound to the defect, and not spread through the cell or along a core. A carrier that only a hybrid's own relaxation would trap is missed.", "search": "At the core the learned potential PET-MAD made 79 relaxations, from unlike sites and from random leaps. At each charge of the main search another learned potential relaxed 59 starts. DFT relaxed 18 structures: the lowest of those and some sites picked for their strain or bonding, and at other charges its own lowest and some with a bond opened. The perfect crystal was searched likewise, with 8 in DFT.", "known_errors": "This kind of calculation missed its small check against measurements. In Si, r²SCAN binds neutral O 44% and neutral B 90% more strongly than measured, and neutral Au 53% more weakly, though measurements average over sites. A weaker check of sites, mostly against images of nitride alloys, passed with 9 of 10: in eight cases in GaN, AlN and diamond (four from one experiment) r²SCAN puts the solute on the observed side of the core, as its size alone would, and in GaN it picks the dislocation that gathers more Al, but not the one that gathers more Mg. Binding energies in other hosts, and the charge levels, are unchecked. In 15 repeats, a cell with 1.8 times the atoms changed r²SCAN's binding by 0.025 eV (3%) on average, and by up to 0.08 eV (20%) for a charged dopant in GaAs. In 5, a longer line changed it by 0.016 eV (1%) on average. In 29 random cases, two searches from different seeds, one twice as wide and neither with exchanges of atoms, gave main values within 0.05 eV in 25. For a vacancy and an interstitial in SiC they differed by 0.6 and 0.7 eV (19 and 66%). In 6 cases the energy at some charge differed by over 0.1 eV, so the other charges and the levels are less sure. On 67 bindings in 14 semiconductors, r²SCAN in VASP differed by 0.024 eV (2%) on average, and at most by 0.18 eV (43%), for Cu in InP. That leaves out five in which VASP ended in another spin state, and those in which it gave no value. In 58 tests of r²SCAN, PBEsol and RPBE on small cells, these settings gave forces within 0.5% of those at 600 eV with the default cores.", "charge": {"at_the_core": -1, "in_the_perfect_crystal": -2}, "binding_energy_eV": {"r²SCAN": 0.44, "HSE06": 0.43, "dielectric-dependent r²SCAN hybrid": 0.45}, "agreement": "All find attraction. They span 0.02 eV, or 5% of their mean size.", "by_charge": {"+2": {"r²SCAN at the core": "leaves holes in a band", "r²SCAN in the perfect crystal": "leaves holes in a band"}, "+1": {"r²SCAN at the core": "not calculated", "r²SCAN in the perfect crystal": "4 Si at 2.21–2.27 Å, 1.0 μB"}, "0": {"r²SCAN at the core": "4 Si at 2.26–2.33 Å, 0.0 μB", "r²SCAN in the perfect crystal": "4 Si at 2.19–2.31 Å, 0.0 μB", "binding_eV": {"r²SCAN": 0.74, "HSE06": 0.9}}, "−1": {"r²SCAN at the core": "4 Si at 2.25–2.30 Å, 1.0 μB", "r²SCAN in the perfect crystal": "4 Si at 2.20–2.29 Å, 1.0 μB", "binding_eV": {"r²SCAN": 0.54, "HSE06": 0.6}}, "−2": {"r²SCAN at the core": "4 Si at 2.19–2.31 Å, 0.0 μB", "r²SCAN in the perfect crystal": "4 Si at 2.21 Å, 0.0 μB", "binding_eV": {"r²SCAN": 0.2, "HSE06": 0.21}}}, "charge_levels": {"about": "Transitions between the charges that count, in eV above the perfect crystal's valence edge, so with no shallow, hydrogen-like ones. HSE06 has only the charges that r²SCAN makes stable in or near its gap, at the core or in the crystal. The core's are given only within the window in which the clean core stays neutral, as judged by the clean array's bands and by opening a bond to trap two carriers.", "r²SCAN": {"crystal's_gap": 0.77, "in_the_perfect_crystal": {"0/−1": 0.1, "−1/−2": 0.29}, "window": [0.14, 0.73], "at_the_core": {"0/−1": 0.3, "−1/−2": 0.63}, "binding_eV_with_the_Fermi_level_at_the_window's_ends": [0.7, 0.2]}, "HSE06": {"crystal's_gap": 1.15, "in_the_perfect_crystal": {"0/−1": 0.12, "−1/−2": 0.4}, "window": [0.16, 1.11], "at_the_core": {"0/−1": 0.42, "−1/−2": 0.79}, "binding_eV_with_the_Fermi_level_at_the_window's_ends": [0.87, 0.21]}}, "by_place": {"about": "r²SCAN's binding at each unlike place that it relaxed, with the charge 0 there and in the perfect crystal. It leaves out 1 where the defect didn't hold that charge or the other dislocation changed, which may be lower.", "columns": ["x from the core's middle (Å)", "y", "the clean site's volume (% over the crystal's)", "nearest atoms", "binding (eV)"], "rows": [[2.0, -0.2, 8.2, "4 Si at 2.26–2.33 Å", 0.74], [-1.9, -0.2, 8.3, "4 Si at 2.25–2.32 Å", 0.53], [-0.5, -3.2, 5.3, "4 Si at 2.26–2.29 Å", 0.38], [0.0, 0.8, 1.1, "4 Si at 2.18–2.48 Å", 0.36], [-1.1, 4.0, -5.0, "4 Si at 2.14–2.28 Å", 0.23]]}, "structures_in_r²SCAN": {"about": "Of the main states. Atoms are given in Å from the guest, with z along the line, and at the core y normal to {111}. The crystal's nearest neighbours are 2.36 Å apart. A Löwdin charge depends on its basis, and suits only a comparison of the two places.", "clean_core": {"period_ang": 7.7, "in_7.70_ang_of_line": {"rings_of_3_4_5_or_7_atoms": {"5": 3}, "atoms_without_their_four_usual_neighbours": {}}, "shortest_and_longest_bonds_ang": {"Si–Si": [2.31, 2.46]}, "least_and_greatest_bond_angle_deg": [90, 126]}, "at_the_core": {"ang_from_the_core's_middle": 2.0, "side": "level with its middle", "clean_site's_Voronoi_volume_percent_over_the_crystal's": 8.2, "clean_site's_neighbours": {"Si": 4}, "electron's_potential_energy_at_the_clean_site_over_the_far_atoms'_eV": -0.14, "nearest_atoms": "4 Si at 2.25–2.30 Å", "ang_off_its_site": 0.03, "host_atoms_that_moved_over_0.3_bonds": 0, "Lowdin_charge_e": 1.34, "moment_added_to_the_cell_muB": 1.0, "guest's_Hirshfeld_moment_muB": 0.12, "charge_correction_eV": 0.06, "atoms": ["Be 0.00 0.00 0.00", "Si 1.12 0.74 -1.81", "Si -0.26 -2.19 -0.51", "Si -1.81 0.92 1.05", "Si 1.20 0.83 1.79", "Si 0.89 -3.08 1.40", "Si -1.88 3.19 0.41", "Si 0.18 0.02 3.75", "Si 3.39 0.01 1.74", "Si 1.35 3.12 -1.78", "Si 0.21 -0.01 -3.90", "Si 3.33 0.01 -2.06", "Si -3.93 0.03 0.70", "Si 0.31 4.00 0.16", "Si 0.89 -3.13 -2.36", "Si -2.48 -3.05 -0.84", "Si 1.38 3.17 2.06", "Si -0.18 -2.31 3.36", "Si -1.89 1.01 3.49", "Si 3.16 -2.35 1.53"]}, "in_the_perfect_crystal": {"nearest_atoms": "4 Si at 2.21 Å", "ang_off_its_site": 0.0, "host_atoms_that_moved_over_0.3_bonds": 0, "Lowdin_charge_e": 1.36, "moment_added_to_the_cell_muB": 0.0, "charge_correction_eV": 0.25, "atoms": ["Be 0.00 0.00 0.00", "Si 1.04 -0.74 1.80", "Si 1.04 -0.73 -1.80", "Si 0.00 2.21 0.00", "Si -2.08 -0.74 0.00", "Si 2.17 3.13 0.00", "Si -1.08 3.13 1.88", "Si -2.23 -3.09 0.00", "Si -3.31 -0.02 1.88", "Si 3.28 -0.02 1.93", "Si 3.28 -0.02 -1.93", "Si -3.31 -0.02 -1.88", "Si 1.11 -3.09 -1.93", "Si -1.08 3.13 -1.88", "Si 1.11 -3.09 1.93", "Si 0.03 -0.02 3.81", "Si 0.03 -0.02 -3.81"]}}, "run_times": ["r²SCAN relaxation of the host alone in the dipole's cell, with a search for lower electronic states, in our DFT code (576 atoms): 293 s on 32 vCPUs (AMD EPYC).", "a search of a defect's sites and shapes, with the learned potential PET-MAD, 2 runs (576 atoms): 177 to 201 s each on 16 vCPUs (AMD EPYC).", "r²SCAN relaxation of the defect in the dipole's cell, with a search for lower electronic states, in our DFT code, 18 runs (576 atoms): 26 to 77 s each on one H100.", "relaxations with a learned potential, and not DFT, 9 runs (576 atoms): 3 to 10 s each on one shared H100.", "HSE06 single point of the defect in the dipole's cell, with a search for lower electronic states, in our DFT code, 3 runs (576 atoms): 48 to 55 s each on one H100.", "HSE06 single point of the host alone in the dipole's cell, with a search for lower electronic states, in our DFT code (576 atoms): 46 s on one H100.", "r²SCAN relaxation of carriers that the clean core traps, in the dipole's cell, with a search for lower electronic states, in our DFT code, 2 runs (576 atoms): 335 to 360 s each on 32 vCPUs (AMD EPYC).", "dielectric-dependent r²SCAN hybrid single point of the defect in the dipole's cell, with a search for lower electronic states, in our DFT code (576 atoms): 65 s on one H100.", "dielectric-dependent r²SCAN hybrid single point of the host alone in the dipole's cell, with a search for lower electronic states, in our DFT code (576 atoms): 57 s on one H200.", "r²SCAN relaxation of the host alone in the perfect supercell, with a search for lower electronic states, in our DFT code (576 atoms): 321 s on 32 vCPUs (AMD EPYC).", "r²SCAN relaxation of the defect in the perfect supercell, with a search for lower electronic states, in our DFT code, 8 runs (576 atoms): 27 to 53 s each on one H100.", "HSE06 single point of the defect in the perfect supercell, with a search for lower electronic states, in our DFT code, 4 runs (576 atoms): 49 to 87 s each on one H100.", "HSE06 single point of the host alone in the perfect supercell, with a search for lower electronic states, in our DFT code (576 atoms): 47 s on one H100.", "dielectric-dependent r²SCAN hybrid single point of the defect in the perfect supercell, with a search for lower electronic states, in our DFT code (576 atoms): 65 s on one H100.", "dielectric-dependent r²SCAN hybrid single point of the host alone in the perfect supercell, with a search for lower electronic states, in our DFT code (576 atoms): 56 s on one H200."]}